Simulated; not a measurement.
{"material": "amorphous SiO₂/largely crystalline HfO₂ with an oxide layer of 50% Dy and 50% Pa", "family": "dipole layers between amorphous silica and largely crystalline hafnia", "design": {"dopant": "Dy", "codopant": "Pa", "share": 50}, "added_cations_1e14_per_cm2": {"Dy": 3.63, "Pa": 3.63}, "method": "Learned potentials made this structure. NEP89 quenched the two films, and PET-MAD relaxed them, and then, with every mass set to 25 u, melted the middle of the stack at 5000 K, held it at 3200 K for 4.5 ps, cooled it to 1400 K in 9 ps and then to 100 K, and relaxed it. r²SCAN in our DFT code at 500 eV (PAW, Γ point, dipole correction) then relaxed it for up to 12 steps, towards 0.12 eV/Å. Atoms tagged 0 stayed where the potentials put them, and those tagged 2 moved as one body. The undoped stacks' and crystalline oxides' values were calculated beforehand in our DFT code, with the same PAW files. A threshold shift is the vacuum step of a blank, which is the same stack with a layer of HfO₂, less this stack's. The learned potential is poor for open 4f shells, so it melted Y in place of Dy, and only the DFT relaxation tells the two apart. There Dy is trivalent, with its 4f electrons held in the core, so their levels are left out of the gap.", "check_against_measurements": "This method missed its check: for six elements, differences between mean shifts were 0.32 V off, where 0.25 was allowed and predicting no change gives 0.44. That supports a large change's direction, and not its size. The other quantities are unchecked. Measured with Dy alone, in other stacks: about −0.25 V from a 1 nm cap, of which an unknown share reached the interface (Van Elshocht et al., Journal of Vacuum Science and Technology B 27, 209, 2009). No measured shift was compared for Pa.", "limits": "There is no silicon channel, gate metal or fixed charge, and the layer was put at the interface by hand. The potentials have no explicit long-range electrostatics. PET-MAD's energies favour large dipoles more than r²SCAN's do, so it probably exaggerates differences between layers. The slab's free faces can set its gap. The melt's height is fixed by an assumed volume for each oxide, which the added thickness mostly repeats.", "note": "This is one small glass. Its step scatters from glass to glass by 0.6 to 1.2 V, depending on the layer, so only the mean of many is a prediction. A state's shares are as our DFT code divides it among the atoms, and another division would give other shares.", "caution": "Some of these results are doubtful; see the notes after them.", "zero_of_the_shifts": "The blank only adds HfO₂ to HfO₂, which should shift nothing, yet its vacuum step lies 0.26 ± 0.05 V from that of the stack with no layer, for an unknown cause. So the zero of these shifts is unsure by about that much, and those from the blank were mostly more negative than the measured ones. This layer's mean shift is negative from the blank and positive from the stack with no layer, so the calculation doesn't show which way it moves a threshold.", "threshold_shift_of_all_cells_V": {"mean": -0.192, "standard_error": 0.068, "cells": 128, "mean_from_the_stack_with_no_layer": 0.073}, "r2SCAN": {"vacuum_step_hafnia_less_silica_eV": -1.187, "slab_gap_eV": 2.317, "highest_filled_state_shares": {"O": 0.96, "Si": 0.01, "Hf": 0.02, "Dy": 0.01, "Pa": 0.01}, "lowest_empty_state_shares": {"O": 0.11, "Si": 0.0, "Hf": 0.01, "Dy": 0.0, "Pa": 0.87}, "threshold_shift_V": -0.235, "largest_force_left_eV_per_angstrom": 0.442, "dopants": {"Dy": {"effective_coordination_number": 5.21, "oxygen_bond_angstrom": 2.257, "share_of_its_oxygens_on_Si": 0.43, "share_of_its_oxygens_on_Hf": 0.67}, "Pa": {"effective_coordination_number": 4.66, "oxygen_bond_angstrom": 2.149, "share_of_its_oxygens_on_Si": 0.25, "share_of_its_oxygens_on_Hf": 0.65}}, "Si_O_Si_bridges": 40, "oxygens_on_one_Si": 16, "O_O_bonds": 0}, "structure_from_the_learned_potentials": {"cell_angstrom": [10.5, 10.5, 30.0], "elements": "O O Si O O O O O O Si Si O Si Si Si O O O Si O O O Si O O O Si Si O O Si O O O Si O Si O O Si O O O O O Si O Si O Si Si O O Si Si Si O O O O O Si O O O O Si Si O O O O Hf Hf O Hf O O Hf O Hf O O Hf Hf O Hf O Hf O O O O O O Hf O O O O O Hf O Hf O O Hf Hf O O Hf O O O O O O O O O Hf O O O O Hf O O Hf Hf Hf O O Hf O Hf Hf O O O O O Hf O Dy O Pa O O O O Dy O O Pa Pa O Dy O O Dy Pa O O O O O O", "tags": "100001000111110101000100000111101001000111011101100111001001000100101010111212121111222121222211111122111121212122212122121122121111222222221122111111111111111111111111", "positions_angstrom": [[5.473, 10.374, 12.352], [2.27, 1.735, 8.644], [4.449, 5.534, 6.446], [8.019, 7.15, 5.454], [8.524, 3.012, 6.678], [0.135, 4.512, 10.804], [5.318, 6.712, 5.705], [0.569, 9.319, 8.894], [6.514, 10.289, 7.944], [2.687, 0.721, 9.837], [3.559, 8.2, 13.088], [5.968, 8.81, 10.135], [0.126, 0.786, 11.7], [1.121, 10.032, 16.845], [6.81, 8.898, 8.761], [9.879, 9.836, 11.758], [5.598, 1.404, 6.081], [8.368, 8.972, 9.402], [6.651, 0.181, 6.346], [6.735, 7.722, 7.652], [9.37, 0.597, 8.097], [3.596, 1.422, 13.518], [8.494, 4.187, 7.791], [1.124, 5.967, 8.569], [9.398, 8.479, 7.145], [2.342, 7.92, 7.423], [1.857, 1.486, 7.056], [9.522, 3.403, 10.433], [3.877, 1.172, 10.822], [2.556, 6.932, 13.094], [7.76, 5.216, 14.281], [7.057, 4.287, 8.491], [3.98, 4.579, 12.956], [2.818, 5.676, 6.352], [5.484, 4.293, 8.836], [1.425, 4.666, 13.391], [4.62, 2.615, 6.579], [8.17, 0.663, 5.909], [8.886, 5.684, 7.375], [5.969, 8.924, 11.777], [2.03, 5.905, 15.98], [5.633, 4.602, 10.46], [1.88, 10.378, 6.824], [4.932, 7.793, 12.314], [9.785, 1.886, 10.849], [1.023, 5.732, 10.196], [4.791, 5.529, 8.041], [2.665, 5.345, 12.56], [3.032, 9.575, 12.394], [1.972, 9.331, 8.057], [1.638, 6.504, 7.103], [8.062, 3.722, 11.04], [0.427, 1.329, 13.151], [7.002, 4.895, 11.369], [9.27, 1.555, 6.774], [6.573, 7.714, 6.032], [0.32, 7.077, 10.778], [0.367, 1.914, 6.497], [4.869, 4.063, 5.846], [7.488, 6.698, 14.884], [4.868, 2.918, 8.18], [9.285, 6.987, 6.492], [3.149, 9.836, 9.05], [6.738, 4.771, 13.032], [9.59, 3.572, 8.819], [6.321, 9.27, 5.559], [3.942, 0.455, 12.291], [9.541, 9.507, 8.401], [1.445, 0.544, 10.808], [3.066, 2.214, 6.259], [2.45, 5.489, 10.93], [0.346, 6.641, 6.101], [4.798, 5.307, 19.725], [6.291, 9.235, 18.173], [2.703, 0.967, 20.678], [3.113, 0.76, 23.009], [6.692, 9.656, 16.113], [8.362, 9.852, 22.53], [4.808, 8.53, 20.78], [6.611, 7.447, 24.544], [1.178, 9.302, 20.293], [3.109, 5.434, 18.479], [10.326, 0.597, 20.77], [3.36, 7.484, 16.307], [10.112, 6.008, 23.02], [3.108, 4.634, 24.494], [8.366, 3.343, 24.117], [3.43, 3.203, 15.784], [4.864, 8.595, 24.114], [4.959, 10.114, 19.628], [1.364, 7.124, 22.728], [4.861, 1.878, 22.724], [4.863, 7.126, 22.726], [3.11, 9.884, 24.477], [0.744, 4.24, 18.706], [8.391, 10.207, 20.324], [9.676, 5.854, 16.492], [4.46, 8.96, 17.164], [7.012, 8.665, 20.334], [10.109, 5.907, 20.899], [10.111, 7.446, 24.543], [3.113, 6.007, 23.02], [1.175, 10.468, 18.523], [0.788, 1.907, 19.4], [1.25, 7.535, 19.286], [7.789, 10.485, 18.507], [6.612, 6.01, 23.017], [4.215, 1.541, 19.461], [10.116, 2.193, 24.537], [1.779, 8.563, 16.718], [8.363, 8.598, 24.115], [7.495, 7.568, 17.684], [8.368, 4.602, 22.537], [1.367, 1.878, 22.718], [1.358, 9.85, 22.53], [9.703, 8.669, 20.29], [6.615, 9.89, 24.486], [3.189, 5.814, 20.954], [4.868, 9.851, 22.531], [10.117, 4.636, 24.495], [1.422, 5.791, 19.981], [3.113, 2.19, 24.544], [5.286, 3.181, 20.121], [9.994, 2.03, 17.886], [4.858, 4.6, 22.538], [4.862, 3.343, 24.119], [4.86, 6.103, 15.913], [6.613, 4.637, 24.488], [2.388, 4.15, 17.152], [6.558, 5.923, 16.819], [0.376, 5.799, 14.723], [10.105, 9.879, 16.334], [8.361, 7.127, 22.726], [10.114, 0.759, 23.01], [6.612, 2.196, 24.54], [1.363, 8.594, 24.115], [6.612, 0.761, 23.012], [3.115, 7.444, 24.546], [10.112, 9.888, 24.485], [8.364, 1.878, 22.724], [5.82, 1.68, 14.918], [2.618, 2.507, 18.552], [1.365, 3.342, 24.116], [1.363, 4.598, 22.535], [1.728, 2.202, 14.498], [3.83, 8.573, 14.651], [4.768, 0.26, 15.749], [7.408, 8.744, 12.479], [2.933, 8.617, 20.931], [5.738, 4.709, 18.089], [7.772, 6.312, 11.201], [5.085, 3.718, 14.53], [0.681, 3.66, 15.942], [9.259, 4.807, 13.956], [9.493, 3.939, 17.273], [9.219, 7.862, 11.872], [2.082, 0.601, 16.04], [8.583, 8.538, 15.755], [6.962, 1.21, 20.893], [6.662, 5.602, 20.853], [8.397, 6.893, 19.933], [7.499, 3.341, 20.537], [8.267, 4.837, 18.733], [7.186, 4.323, 15.586], [9.374, 2.909, 20.276], [5.128, 7.26, 19.249], [10.036, 7.496, 13.95], [4.982, 1.129, 17.62]]}, "structure_after_r2SCAN": {"cell_angstrom": [10.5, 10.5, 30.0], "elements": "O O Si O O O O O O Si Si O Si Si Si O O O Si O O O Si O O O Si Si O O Si O O O Si O Si O O Si O O O O O Si O Si O Si Si O O Si Si Si O O O O O Si O O O O Si Si O O O O Hf Hf O Hf O O Hf O Hf O O Hf Hf O Hf O Hf O O O O O O Hf O O O O O Hf O Hf O O Hf Hf O O Hf O O O O O O O O O Hf O O O O Hf O O Hf Hf Hf O O Hf O Hf Hf O O O O O Hf O Dy O Pa O O O O Dy O O Pa Pa O Dy O O Dy Pa O O O O O O", "tags": "100001000111110101000100000111101001000111011101100111001001000100101010111212121111222121222211111122111121212122212122121122121111222222221122111111111111111111111111", "positions_angstrom": [[5.511, 10.312, 12.385], [2.27, 1.735, 8.644], [4.449, 5.534, 6.446], [8.019, 7.15, 5.454], [8.524, 3.012, 6.678], [0.214, 4.453, 10.771], [5.318, 6.712, 5.705], [0.569, 9.319, 8.894], [6.514, 10.289, 7.944], [2.716, 0.73, 9.821], [3.602, 8.142, 12.992], [5.983, 8.82, 10.145], [0.12, 0.802, 11.676], [1.283, 10.251, 16.592], [6.81, 8.898, 8.761], [9.916, 9.838, 11.593], [5.598, 1.404, 6.081], [8.368, 8.969, 9.393], [6.651, 0.181, 6.346], [6.735, 7.722, 7.652], [9.37, 0.597, 8.097], [3.548, 1.281, 13.382], [8.494, 4.187, 7.791], [1.124, 5.967, 8.569], [9.398, 8.479, 7.145], [2.342, 7.92, 7.423], [1.857, 1.486, 7.056], [9.533, 3.411, 10.427], [3.988, 1.125, 10.729], [2.571, 6.888, 12.886], [7.938, 5.55, 14.043], [7.057, 4.287, 8.491], [4.104, 4.587, 12.805], [2.818, 5.676, 6.352], [5.484, 4.293, 8.836], [1.529, 4.636, 13.2], [4.62, 2.615, 6.579], [8.17, 0.663, 5.909], [8.886, 5.684, 7.375], [6.047, 8.876, 11.789], [2.251, 6.207, 15.604], [5.648, 4.634, 10.441], [1.88, 10.378, 6.824], [5.04, 7.72, 12.324], [9.76, 1.885, 10.823], [1.084, 5.673, 10.162], [4.791, 5.529, 8.041], [2.775, 5.303, 12.383], [3.108, 9.454, 12.15], [1.972, 9.331, 8.057], [1.638, 6.504, 7.103], [8.097, 3.808, 11.044], [0.329, 1.329, 13.155], [7.039, 5.014, 11.262], [9.27, 1.555, 6.774], [6.573, 7.714, 6.032], [0.432, 7.015, 10.812], [0.367, 1.914, 6.497], [4.869, 4.063, 5.846], [7.62, 7.001, 14.703], [4.868, 2.918, 8.18], [9.285, 6.987, 6.492], [3.149, 9.836, 9.05], [6.807, 5.054, 12.931], [9.59, 3.572, 8.819], [6.321, 9.27, 5.559], [3.98, 0.351, 12.16], [9.541, 9.507, 8.401], [1.522, 0.667, 10.874], [3.066, 2.214, 6.259], [2.562, 5.389, 10.762], [0.346, 6.641, 6.101], [4.753, 5.757, 19.302], [6.366, 9.707, 17.767], [2.745, 1.406, 20.294], [3.066, 1.23, 22.569], [6.798, 10.12, 15.71], [8.315, 10.322, 22.09], [4.806, 8.953, 20.358], [6.564, 7.917, 24.103], [1.162, 9.66, 19.972], [3.193, 5.939, 17.98], [10.319, 1.121, 20.363], [3.555, 7.695, 16.359], [10.065, 6.478, 22.58], [3.061, 5.103, 24.054], [8.319, 3.813, 23.676], [3.488, 3.429, 15.524], [4.817, 9.064, 23.674], [4.933, 10.501, 19.216], [1.317, 7.594, 22.288], [4.814, 2.348, 22.283], [4.816, 7.596, 22.285], [3.063, 10.354, 24.037], [0.832, 4.566, 18.372], [8.387, 10.77, 19.917], [9.868, 6.066, 16.105], [4.592, 9.443, 16.758], [7.008, 9.171, 19.884], [10.033, 6.286, 20.5], [10.064, 7.916, 24.103], [3.066, 6.477, 22.58], [1.313, 10.785, 18.238], [1.001, 2.221, 19.012], [1.142, 7.879, 19.016], [7.855, 10.974, 18.087], [6.564, 6.48, 22.577], [4.36, 1.946, 19.114], [10.069, 2.663, 24.096], [1.959, 8.791, 16.654], [8.316, 9.067, 23.675], [7.638, 8.057, 17.336], [8.32, 5.072, 22.097], [1.32, 2.347, 22.278], [1.311, 10.319, 22.09], [9.668, 9.178, 19.962], [6.568, 10.359, 24.046], [3.148, 6.221, 20.523], [4.821, 10.32, 22.091], [10.07, 5.106, 24.054], [1.343, 6.132, 19.662], [3.065, 2.66, 24.103], [5.217, 3.678, 19.844], [10.401, 2.327, 17.383], [4.811, 5.07, 22.097], [4.815, 3.813, 23.678], [5.108, 6.293, 15.798], [6.566, 5.106, 24.048], [2.444, 4.478, 16.782], [6.903, 6.256, 16.649], [0.605, 6.077, 14.421], [10.271, 10.092, 16.079], [8.314, 7.596, 22.286], [10.067, 1.228, 22.57], [6.565, 2.666, 24.099], [1.316, 9.063, 23.674], [6.565, 1.231, 22.571], [3.068, 7.914, 24.106], [10.065, 10.357, 24.045], [8.317, 2.347, 22.283], [5.858, 2.16, 14.603], [2.791, 2.927, 18.218], [1.318, 3.812, 23.676], [1.316, 5.068, 22.095], [1.787, 2.392, 14.236], [3.774, 8.561, 14.525], [4.841, 0.682, 15.37], [7.514, 8.767, 12.462], [2.936, 8.978, 20.555], [5.979, 4.984, 17.899], [7.781, 6.423, 10.941], [5.225, 4.246, 14.536], [0.776, 4.016, 15.596], [9.376, 5.401, 13.396], [9.588, 4.188, 16.986], [9.3, 7.844, 11.789], [2.23, 0.819, 15.794], [8.656, 8.985, 15.34], [6.834, 1.699, 20.436], [6.629, 6.108, 20.406], [8.421, 7.434, 19.539], [7.368, 3.909, 20.048], [8.341, 5.478, 18.22], [7.562, 4.624, 15.391], [9.072, 3.242, 19.397], [5.092, 7.704, 18.737], [10.22, 7.848, 13.77], [5.138, 1.554, 17.28]]}, "notes_on_the_results": {"known_limit": "Where our DFT code holds a lanthanide's 4f shell in the core, it uses pslibrary's PAW files with an added f projector. That projector was set by agreement with VASP, so a repeat in VASP isn't wholly independent. "}, "run_times": ["melt and quench of 2 cells with the learned potential PET-MAD, 64 runs (168 atoms): 2,068 to 5,717 s each on 4 vCPUs (AMD EPYC, Intel Xeon).", "r²SCAN relaxation in our DFT code, 128 runs (168 atoms): 324 to 1,745 s each on 16 vCPUs (AMD EPYC, Intel Xeon).", "HSE06 single point in our DFT code, 4 runs (168 atoms): 558 to 1,203 s each on 16 vCPUs (AMD EPYC, Intel Xeon)."]}